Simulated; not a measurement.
{"formula": "Mg3Sn2O7", "space_group": "Cmc2_1", "property": "surface energy and band edges", "of": {"face": "(1 0 0)", "termination": "O, with Mg at 0.13 Å beneath it as cut"}, "method": {"name": "r²SCAN on a slab, with HSE06 for the band edges that are marked so", "program": "dft", "known_error": "In our tests on ten faces, ionisation energies were on average 0.4 eV off in HSE06 and 0.8 in r²SCAN, and up to 1.1 and 1.7 too low (MgO), and seven faces' affinities 0.3 and 0.4 eV off on average, and up to 0.9 and 1.2; the surface energy is untested."}, "notes": ["The band edges are the crystal's own, and leave out the face's states in the gap.", "The cut breaks 13.9 Mg–O (2.00 Å) bonds per nm², for the two new faces together.", "The slab is bare and stoichiometric. A learned potential (PET-OMat) chose its cut and starting positions, from which r²SCAN relaxed it, with its middle held. A reconstruction may have been missed.", "The values leave out spin–orbit coupling.", "The remaining notes are on the crystal's structure and ground state.", "The gap in r²SCAN is typically 20 to 30% too narrow, by our tests."], "caution": "Some of these results are doubtful; see the notes after them.", "values": {"surface_energy_J_per_m2": 1.33, "ionisation_energy_eV": 6.99, "electron_affinity_eV": 3.71, "ionisation_energy_hse06_eV": 7.76, "electron_affinity_hse06_eV": 3.52, "gap_at_face_eV": 2.09, "filled_surface_states_above_valence_top_eV": 1.19, "tensile_surface_stress_averaged_over_directions_N_per_m": -0.9, "outer_atoms_move_out_from_slab_middle_A": {"O": -0.07}}, "structure": {"cell": {"a": 18.393, "b": 5.312, "c": 5.421}, "sites": [["Mg", "4a", 0, 0.2394, 0], ["Mg", "8b", 0.2002, 0.2651, 0.0958], ["Sn", "8b", 0.1054, 0.2523, 0.5374], ["O", "4a", 0, 0.1225, 0.625], ["O", "8b", 0.077, 0.411, 0.2026], ["O", "8b", 0.1371, 0.0691, 0.8491], ["O", "8b", 0.2075, 0.3806, 0.4626]], "relaxed_in": "r²SCAN", "starting_structure": "a calculated one from the Alexandria database", "slab": {"atoms": 72, "thickness_A": 27.6, "surface_cell": {"a": 5.31, "b": 5.42, "gamma": 90.0}}}, "ground_state": {"method": "r²SCAN", "program": "dft", "energy_above_hull_meV_per_atom": 70, "magnetic_order": "none"}, "notes_on_the_results": {"notes": ["Relaxed in a learned potential, the crystal itself gains a little by distorting, which may have lowered this surface energy by up to 0.12 J/m²."]}, "run_times": {"this_property": ["The learned potential PET-OMat, first guess at the structure, which DFT may not use (24 atoms): 17 s on 4 vCPUs (AMD EPYC).", "The learned potential PET-OMat, screening and relaxations of candidate slabs, 4 runs (at most 128 atoms): from 1.7 min (1 face) to 9.2 min (14 faces) on 16 vCPUs, summing to 17 min.", "r²SCAN relaxation in a fixed cell (48 atoms, 12 k-points, cell with vacuum, 7 steps): 91 s on 4 vCPUs (Intel Xeon 6975P-C).", "r²SCAN single point, 4 runs: from 12 s (24 atoms, 48 k-points) to 2.5 min (24 atoms, 792 k-points) on 4 vCPUs, summing to 4.0 min.", "r²SCAN relaxation in a fixed cell, 5 runs (cell with vacuum): from 22 s (72 atoms, 12 k-points, 6 steps) to 76 s (96 atoms, 6 k-points, 8 steps) on 16 vCPUs, summing to 3.6 min.", "r²SCAN single point, 14 runs: from 9 s (72 atoms, 6 k-points, cell with vacuum) to 4.4 min (120 atoms, 55 k-points, cell with vacuum) on 16 vCPUs, summing to 16 min.", "r²SCAN single point, 3 runs: from 29 s (24 atoms, 80 k-points) to 39 s (48 atoms, 9 k-points, cell with vacuum) on 4 vCPUs (Intel Xeon), summing to 1.7 min.", "r²SCAN single point with band energies, 3 runs (cell with vacuum): from 64 s (72 atoms, 16 k-points, bands at 28 k-points) to 3.0 min (96 atoms, 12 k-points, bands at 22 k-points) on 16 vCPUs (Intel Xeon), summing to 6.0 min.", "r²SCAN single point with band energies (24 atoms, 36 k-points, bands at 1 k-point): 21 s on 4 vCPUs (Intel Xeon).", "HSE06 single point with band energies (24 atoms, 36 k-points, bands at 1 k-point): 40 s on 16 vCPUs (Intel Xeon).", "HSE06 single point with band energies (24 atoms, 36 k-points, bands at 1 k-point): 1.7 min on 16 vCPUs (Intel Xeon).", "HSE06 single point, 3 runs (cell with vacuum): from 93 s (48 atoms, 9 k-points) to 3.2 min (72 atoms, 6 k-points) on 16 vCPUs (Intel Xeon), summing to 7.1 min.", "Together these used 14 vCPU-hours.", "These runs were for 5 cuts of its faces together."]}}